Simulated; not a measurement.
{"material": "AlN with Zn on 16.7% of the cation sites and Ta on 8.33% of the cation sites, stress-free", "series": ["AlN with 8 X on cation sites and 4 Ta on cation sites, in a cell of 48 formula units, stress-free: the element X changes", "AlN with 8 Zn on cation sites and 4 X on cation sites, in a cell of 48 formula units, stress-free: the element X changes", "AlN with 2n Zn on cation sites and n Ta on cation sites, in a cell of 48 formula units, stress-free: the number n changes"], "method": "Plane-wave PAW DFT in our DFT code, with static nuclei, in a neutral periodic cell of 48 formula units, Al36Zn8Ta4N48. Structures were searched with the learned potential PET-MAD, which also proposed the steps, and relaxed on r²SCAN+rVV10's forces at the k-point (¼, ¼, ¼). Values in r²SCAN, PBEsol and LDA are each relaxed again in that functional, on its own lattice, and HSE06's are single points on the r²SCAN+rVV10 structures. Energies, gaps and charges are taken on four k-points that include Γ, after a search for lower electronic states, which also tries spin in the main method, and in the others if the gap is narrow. A gap is between the last filled and the first empty level there, a defect's included. The smooth cutoff is centred at 570 eV, or 510 eV in HSE06. The cell's size and c/a are free, and it keeps its hexagonal or cubic shape. The cations are in one fixed quasi-random arrangement. Coordinations are Hoppe's effective ones, with their weighted bond lengths. The layered structure is the wurtzite's own cell, relaxed with each column's mean buckling held at zero, so it needn't be a minimum. Rock salt and zinc blende have a quasi-random arrangement of their own. Two cells' levels are lined up by the mean electrostatic potential at their N atoms. There is no vibrational, surface or interface energy.", "known_errors": ["The checks against measurements give mean differences, for r²SCAN+rVV10 unless another method is named. Our marks were set beforehand. A value's is in brackets, and changes between compositions or stresses have to be within 50% of their size, with 80% going the right way.", "The lattice constant a, against AlScN and GaScN films: 0.8% off on 13 values (mark 1%); the changes are 31% off; 9 of 9 go the right way. This met our marks.", "The ratio c/a, against AlScN, AlBN, GaScN and ZnMgO films: 0.9% off on 20 values (mark 1.5%); the changes are 33% off; 12 of 12 go the right way. This met our marks.", "The HSE06 gap, against AlScN, AlBN, AlYN and ZnMgO films: 12% off on 13 values (mark 10%); the changes are 39% off; 7 of 8 go the right way. This missed our marks.", "The dopant's share past which rock salt is lower than wurtzite, against where it first appears in films: 33% off on 4 values (mark 25%). This missed our marks. It's 49% against 35 to 40% in AlScN, 37% against 58% in ZnMgO, and 19% against 30% in AlCrN.", "Other dopants weren't checked, nor the effects of vacancies or strain.", "VASP's r²SCAN+rVV10 differs by 1% on 7 energies (of 339 meV per formula unit on average).", "In undoped crystals, on 33 energies (of 350 meV per formula unit on average), the differences from the RPA are 3% for r²SCAN+rVV10, 5% for r²SCAN, 9% for PBEsol, 6% for LDA and 4% for HSE06.", "A doped cell's stress-free phases are searched twice, the second time harder. So a lower form may remain.", "Another quasi-random arrangement of the dopants changed 36 energies between phases by 5% on average, and 27 meV per formula unit at most."], "energy_over_the_wurtzite_phase_meV_per_formula_unit": {"layered hexagonal (held flat)": {"r²SCAN+rVV10": 203.4, "r²SCAN": 214.3, "PBEsol": 171.7, "LDA": 169.6, "HSE06": 201.5, "methods_agree_on_the_sign": "yes"}, "rock salt": {"r²SCAN+rVV10": 329.7, "r²SCAN": 374.8, "PBEsol": 251.7, "LDA": 243.1, "HSE06": 329.8, "methods_agree_on_the_sign": "yes"}, "zinc blende": {"r²SCAN+rVV10": 90.4, "r²SCAN": 90.4, "PBEsol": 82.2, "LDA": 84.1, "HSE06": 97.5, "methods_agree_on_the_sign": "yes"}}, "lowest_of_these": {"r²SCAN+rVV10": "wurtzite", "r²SCAN": "wurtzite", "PBEsol": "wurtzite", "LDA": "wurtzite", "HSE06": "wurtzite"}, "changes": {"from": "AlN, stress-free", "the layered hexagonal (held flat) phase's energy over the wurtzite phase's, in meV per formula unit": {"r²SCAN+rVV10": -14.0, "r²SCAN": -13.1, "PBEsol": -13.0, "LDA": -11.6, "HSE06": -14.4, "methods_agree_on_the_sign": "yes"}, "the rock salt phase's energy over the wurtzite phase's, in meV per formula unit": {"r²SCAN+rVV10": 28.8, "r²SCAN": 32.6, "PBEsol": 43.0, "LDA": 49.1, "HSE06": 39.4, "methods_agree_on_the_sign": "yes"}, "the zinc blende phase's energy over the wurtzite phase's, in meV per formula unit": {"r²SCAN+rVV10": 42.5, "r²SCAN": 42.1, "PBEsol": 37.7, "LDA": 39.0, "HSE06": 45.2, "methods_agree_on_the_sign": "yes"}, "the wurtzite phase's gap, in eV": {"r²SCAN+rVV10": -3.06, "r²SCAN": -3.04, "PBEsol": -2.57, "LDA": -2.92, "HSE06": -2.93, "methods_agree_on_the_sign": "yes"}, "the wurtzite phase's last filled and first empty levels, in eV": {"HSE06": [1.35, -1.58]}}, "phases": {"wurtzite": {"search": "PET-MAD relaxed 51 starts, of which 51 kept this phase, and r²SCAN+rVV10 refined 2.", "r²SCAN+rVV10": {"a_A": 3.16, "c_A": 5.041, "c_over_a": 1.595, "mean_u": 0.3816, "least_and_most_buckling_of_a_column_A": [0.46, 0.69], "volume_per_cation_site_A3": 21.8, "by_element": {"Al": {"coordination": 3.9, "bond_A": 1.891, "bader_charge_e": 2.5}, "Zn": {"coordination": 3.9, "bond_A": 2.022, "bader_charge_e": 1.11}, "Ta": {"coordination": 3.9, "bond_A": 1.943, "bader_charge_e": 2.51}, "N": {"coordination": 3.9, "bond_A": 1.913, "bader_charge_e": -2.27}}}, "r²SCAN": {"a_A": 3.165, "c_A": 5.051}, "PBEsol": {"a_A": 3.166, "c_A": 5.047}, "LDA": {"a_A": 3.14, "c_A": 5.005}, "gap_eV": {"r²SCAN+rVV10": 1.83, "r²SCAN": 1.86, "PBEsol": 1.54, "LDA": 1.5, "HSE06": 2.7}}, "layered hexagonal (held flat)": {"r²SCAN+rVV10": {"a_A": 3.343, "c_A": 4.247, "c_over_a": 1.27, "mean_u": 0.5, "least_and_most_buckling_of_a_column_A": [0.0, 0.0], "volume_per_cation_site_A3": 20.56, "by_element": {"Al": {"coordination": 4.5, "bond_A": 1.949, "bader_charge_e": 2.52}, "Zn": {"coordination": 4.5, "bond_A": 2.063, "bader_charge_e": 1.16}, "Ta": {"coordination": 4.7, "bond_A": 2.003, "bader_charge_e": 2.57}, "N": {"coordination": 4.5, "bond_A": 1.97, "bader_charge_e": -2.3}}}, "r²SCAN": {"a_A": 3.348, "c_A": 4.255}, "PBEsol": {"a_A": 3.351, "c_A": 4.251}, "LDA": {"a_A": 3.324, "c_A": 4.213}, "gap_eV": {"r²SCAN+rVV10": 0.91, "r²SCAN": 0.95, "PBEsol": 0.64, "LDA": 0.55, "HSE06": 1.77}, "last_filled_and_first_empty_levels'_shifts_from_the_wurtzite_phase_eV": {"HSE06": [0.51, -0.42]}}, "rock salt": {"search": "PET-MAD relaxed 51 starts, of which 51 kept this phase, and r²SCAN+rVV10 refined 2.", "r²SCAN+rVV10": {"a_A": 4.133, "volume_per_cation_site_A3": 17.65, "by_element": {"Al": {"coordination": 5.8, "bond_A": 2.034, "bader_charge_e": 2.54}, "Ta": {"coordination": 5.7, "bond_A": 2.066, "bader_charge_e": 2.65}, "Zn": {"coordination": 5.7, "bond_A": 2.14, "bader_charge_e": 1.2}, "N": {"coordination": 5.7, "bond_A": 2.053, "bader_charge_e": -2.32}}}, "r²SCAN": {"a_A": 4.139}, "PBEsol": {"a_A": 4.139}, "LDA": {"a_A": 4.104}, "gap_eV": {"r²SCAN+rVV10": 1.19, "r²SCAN": 1.24, "PBEsol": 0.84, "LDA": 0.74, "HSE06": 2.01}, "last_filled_and_first_empty_levels'_shifts_from_the_wurtzite_phase_eV": {"HSE06": [0.11, -0.58]}}, "zinc blende": {"search": "PET-MAD relaxed 51 starts, of which 51 kept this phase, and r²SCAN+rVV10 refined 2.", "r²SCAN+rVV10": {"a_A": 4.442, "volume_per_cation_site_A3": 21.91, "by_element": {"Al": {"coordination": 3.9, "bond_A": 1.891, "bader_charge_e": 2.49}, "Ta": {"coordination": 3.9, "bond_A": 1.939, "bader_charge_e": 2.48}, "Zn": {"coordination": 3.7, "bond_A": 2.015, "bader_charge_e": 1.07}, "N": {"coordination": 3.8, "bond_A": 1.911, "bader_charge_e": -2.25}}}, "r²SCAN": {"a_A": 4.449}, "PBEsol": {"a_A": 4.449}, "LDA": {"a_A": 4.412}, "gap_eV": {"r²SCAN+rVV10": 0.82, "r²SCAN": 0.86, "PBEsol": 0.59, "LDA": 0.51, "HSE06": 1.58}, "last_filled_and_first_empty_levels'_shifts_from_the_wurtzite_phase_eV": {"HSE06": [0.32, -0.8]}}}, "r²SCAN+rVV10_structure_of_the_wurtzite_phase": {"cell_A": [[9.48, 0.0, 0.0], [0.0, 10.947, 0.0], [0.0, 0.0, 10.083]], "fractional_positions": {"Al": "0.9990 0.0014 0.9981; 0.1620 0.2492 0.0007; 0.9972 0.1661 0.2475; 0.1577 0.4112 0.2509; 0.9984 0.0025 0.4996; 0.1602 0.2521 0.4929; 0.9928 0.1665 0.7519; 0.1564 0.4171 0.7543; 0.9973 0.4989 0.0000; 0.0010 0.6621 0.2532; 0.1642 0.9258 0.2545; 0.9967 0.4978 0.5020; 0.1578 0.7554 0.4969; 0.9927 0.6635 0.7508; 0.1597 0.9212 0.7550; 0.3321 0.1681 0.2559; 0.5019 0.4075 0.2524; 0.5043 0.2501 0.4908; 0.3326 0.4900 0.9985; 0.5062 0.7536 0.9910; 0.5009 0.9315 0.2563; 0.5041 0.7557 0.5000; 0.5074 0.9202 0.7525; 0.8308 0.2480 0.9989; 0.6689 0.1649 0.2508; 0.6700 0.0008 0.4983; 0.8335 0.2503 0.4994; 0.6736 0.1649 0.7499; 0.8331 0.4153 0.7498; 0.6682 0.4968 0.9937; 0.8401 0.7526 0.9909; 0.8359 0.9248 0.2517; 0.6695 0.4936 0.5063; 0.8387 0.7545 0.5028; 0.6755 0.6652 0.7533; 0.8346 0.9191 0.7519", "Zn": "0.1547 0.7560 0.9954; 0.3341 0.9965 0.0036; 0.5081 0.2479 0.0046; 0.3319 0.9997 0.4939; 0.5087 0.4147 0.7586; 0.3321 0.4873 0.4986; 0.6685 0.0012 0.0003; 0.8416 0.4092 0.2545", "Ta": "0.3329 0.1674 0.7415; 0.3289 0.6665 0.2483; 0.3319 0.6674 0.7528; 0.6716 0.6680 0.2447", "N": "0.0002 0.0008 0.1893; 0.1653 0.2483 0.1896; 0.9976 0.1660 0.4378; 0.1528 0.4142 0.4360; 0.9987 0.0032 0.6880; 0.1570 0.2542 0.6863; 0.9994 0.1683 0.9393; 0.1636 0.4155 0.9419; 0.0096 0.5063 0.1860; 0.1626 0.7533 0.2026; 0.9975 0.6650 0.4418; 0.1529 0.9138 0.4395; 0.9987 0.5006 0.6912; 0.1596 0.7520 0.6888; 0.9906 0.6580 0.9348; 0.1572 0.9230 0.9357; 0.3319 0.0021 0.2064; 0.4999 0.2455 0.2063; 0.3301 0.1795 0.4453; 0.5119 0.4159 0.4379; 0.3335 0.9926 0.6990; 0.5075 0.2429 0.6817; 0.3239 0.1759 0.9283; 0.5006 0.4254 0.9535; 0.3304 0.4945 0.1934; 0.4986 0.7571 0.1866; 0.3335 0.6788 0.4397; 0.5122 0.9119 0.4403; 0.3193 0.5031 0.6998; 0.5070 0.7476 0.6879; 0.3415 0.6597 0.9456; 0.5005 0.9071 0.9323; 0.6686 0.9984 0.2032; 0.8326 0.2401 0.1860; 0.6706 0.1654 0.4416; 0.8329 0.4166 0.4525; 0.6699 0.9988 0.6873; 0.8348 0.2509 0.6883; 0.6764 0.1699 0.9304; 0.8338 0.4156 0.9404; 0.6578 0.5044 0.1870; 0.8421 0.7523 0.1882; 0.6688 0.6660 0.4385; 0.8355 0.9155 0.4407; 0.6769 0.5070 0.6908; 0.8334 0.7521 0.6892; 0.6708 0.6673 0.9454; 0.8452 0.9114 0.9360"}}, "run_times": ["one phase's search with PET-MAD, and its r²SCAN+rVV10 relaxations in our DFT code, 6 runs (96 atoms): 96 to 174 s each on 8 vCPUs (AMD EPYC, Intel Xeon).", "one route's r²SCAN+rVV10 relaxations and elastic bands in our DFT code, with starts and steps from PET-MAD (96 atoms): 1,417 s on 8 vCPUs (Intel Xeon).", "r²SCAN+rVV10 single points in our DFT code, with a search for lower electronic states and Bader charges (96 atoms): 1,230 s on 8 vCPUs (Intel Xeon).", "the phases, bands and saddle relaxed again in r²SCAN, in our DFT code, with steps from PET-MAD (96 atoms): 607 s on 8 vCPUs (Intel Xeon).", "r²SCAN single points in our DFT code, with a search for lower electronic states (96 atoms): 684 s on 8 vCPUs (Intel Xeon).", "the phases, bands and saddle relaxed again in PBEsol, in our DFT code, with steps from PET-MAD (96 atoms): 909 s on 8 vCPUs (Intel Xeon).", "PBEsol single points in our DFT code, with a search for lower electronic states (96 atoms): 305 s on 8 vCPUs (AMD EPYC).", "the phases, bands and saddle relaxed again in LDA, in our DFT code, with steps from PET-MAD (96 atoms): 569 s on 8 vCPUs (Intel Xeon).", "LDA single points in our DFT code, with a search for lower electronic states (96 atoms): 900 s on 8 vCPUs (Intel Xeon).", "HSE06 single points in our DFT code, with a search for lower electronic states (96 atoms): 2,665 s on 16 vCPUs (AMD EPYC)."]}